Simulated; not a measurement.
{"formula": "YNiSb", "space_group": "F-43m", "property": "the gap and the moments in HISS, a hybrid with two range separations", "method": {"name": "a middle-range hybrid, starting from the crystal as relaxed in r²SCAN", "program": "dft", "run_in": "HISS", "in_general": "HISS has exact exchange only at middle range (Lucero et al., 2012). Spin–orbit coupling and zero-point motion are left out. Allowing for those, in our tests it usually beat HSE06 in main-group semiconductors above 1.5 eV (tetrahedral ones mostly within 0.3), copper and silver halides, and wide-gap ionic crystals, though there it stays too narrow. Narrower gaps were too wide, and transition-metal oxides' by up to 3 eV. The DFT code gives the levels and the moments, and our own scripts find the band edges among them.", "caveats": ["The authors of HISS fitted its three parameters partly to the band gaps of a small set of solids, and this crystal may have been among them."]}, "notes": ["The DFT code calculated the crystal as relaxed in r²SCAN, with no atom moved, in HISS, which has exact exchange only at middle range, on PBE: at most 36%, where two electrons are 0.8 Å apart, and none where they meet or are far apart."], "values": {"band_gap_by_HISS_in_eV": 0.44, "excess_of_the_least_direct_gap_over_the_band_gap_by_HISS_in_eV": 1.14}, "structure": {"cell": {"a": 6.33}, "sites": [["Y", "4a", 0, 0, 0], ["Ni", "4c", 0.25, 0.25, 0.25], ["Sb", "4b", 0.5, 0.5, 0.5]], "relaxed_in": "r²SCAN", "starting_structure": "a measured one from the Crystallography Open Database"}, "notes_on_the_results": {"notes": ["Band gap (HISS): 0.44 eV, indirect, from Γ to X. The least direct gap is 1.58 eV, at a point near k = (0.13, 0.04, 0.01). r²SCAN's own gap is 0.40 eV, and its least direct gap is 1.30 eV. Here k is in the reciprocal axes of the conventional cell."]}, "run_times": {"this_calculation": ["HISS single point with band energies (3 atoms, 6×6×6 k-mesh, bands at 1 k-point): 12 s on 16 vCPUs (AMD EPYC)."]}}